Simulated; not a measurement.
{"formula": "TaVMoRu", "space_group": "P4mm", "property": "Bader charges", "method": {"name": "r²SCAN, with Bader's analysis of the density", "program": "our DFT code", "known_error": "In our tests on over 100 crystals, our DFT code's and VASP's mean charges of an element differed by 0.01 e in the median, and by about 0.3 e at most, in perchlorates, where our DFT code's match a calculation with all the electrons."}, "notes": ["A Bader charge is not an oxidation state: in a salt it's usually smaller, and in an alloy it also counts how the atoms share the space.", "Our own script averages the atoms' charges, and gives any maximum of the density on a bond between two like atoms of a non-metal or metalloid to those atoms.", "Electrons between the atoms, as in an electride, count as an atom's unless the density has a maximum there.", "The values leave out spin–orbit coupling."], "structure": {"cell": {"a": 3.109, "c": 6.228}, "sites": [["Ta", "1a", 0, 0, 0], ["V", "1a", 0, 0, 0.4959], ["Mo", "1b", 0.5, 0.5, 0.266], ["Ru", "1b", 0.5, 0.5, 0.7464]], "relaxed_in": "r²SCAN", "starting_structure": "a calculated one from the Alexandria database"}, "values": {"mean_charges_e": {"Ta": 0.92, "V": 0.89, "Mo": -0.58, "Ru": -1.23}, "mean_basin_volumes_Å3": {"Ta": 14.0, "V": 10.4, "Mo": 17.2, "Ru": 18.7}}, "ground_state": {"method": "r²SCAN", "program": "our DFT code", "energy_above_hull_meV_per_atom": 50, "magnetic_order": "none"}, "run_times": {"this_property": ["Our DFT code, r²SCAN single point with Bader charges (4 atoms, 3,388 k-points): 32 s on 4 vCPUs (AMD EPYC)."]}}